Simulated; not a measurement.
{"formula": "Ba2ZnSb2", "space_group": "Ibam", "property": "point defect", "of": {"defect": "Li on Zn's site"}, "method": {"name": "HSE06 supercell at one k-point, with the atoms held where r²SCAN+rVV10 left them after a search in PBEsol, and corrected for its size", "program": "VASP 6.6.1, with our DFT code for the band gap and the permittivities, and pydefect 0.10.1 for the correction", "known_error": "Only two deep acceptors' levels were checked, which were 0.06 and 0.13 eV deeper than measured."}, "notes": ["Charges from +1 to −1 were calculated, in a supercell of 50 atoms whose images lie 13.1 Å apart. There, at one mean-value k-point, away from Γ, VASP relaxed seven defect structures with PBEsol, and then, with r²SCAN+rVV10, the best at each charge that the defect held. A relaxation stops, often at its first step in the second functional, once it is predicted to gain under 4 meV more in the first or 8 meV in the second, and that gain is counted. One that runs out of steps may have up to 50 meV left. The size correction (after Kumagai and Oba) uses a static permittivity of 16 to 23 by axis.", "Only the nearest neighbours are listed, so longer bonds may be left out.", "A shallow level's depth isn't the hybrid's own, since the model takes its mass and permittivity from the study in r²SCAN.", "The remaining notes are on the crystal's structure and ground state.", "Without spin–orbit coupling, a narrow gap in r²SCAN+rVV10 of a compound of Sb, Te, Hg or Tl can be too wide as well as too narrow.", "With spin–orbit coupling a gap in r²SCAN+rVV10 is usually too narrow, so it needn't be nearer the real one than the gap without."], "caution": "Some of these results are doubtful; see the notes after them.", "values": {"host_band_gap_eV": 0.8, "stable_charges": [0, -1], "transition_levels": [{"charges": "0/-1", "above_valence_band_eV": 0.02, "below_conduction_band_eV": 0.78, "kind": "shallow acceptor"}]}, "structure": {"cell": {"a": 7.197, "b": 14.161, "c": 6.966}, "sites": [["Ba", "8j", 0.2038, 0.3632, 0], ["Zn", "4a", 0, 0, 0.25], ["Sb", "8j", 0.2054, 0.1104, 0]], "relaxed_in": "r²SCAN+rVV10", "starting_structure": "a measured one from the Crystallography Open Database"}, "ground_state": {"method": "r²SCAN+rVV10", "program": "our DFT code", "energy_above_hull_meV_per_atom": 0, "magnetic_order": "none"}, "notes_on_the_results": {"notes": ["VASP then ran HSE06 on two of the defect's structures and on the perfect cell, with the atoms held. Those are the states that were stable in r²SCAN or might become so, and the hybrid hasn't tested any other charge. The valence-band top is the perfect cell's highest level, moved by r²SCAN's step from its k-point to the true top, and the gap of 0.8 eV is HSE06's by our DFT code. These values leave out spin–orbit coupling, which narrows the ground state's gap by 0.20 eV.", "As the Fermi level rises through the gap, the defect's charge goes from 0 to −1. (0/−1) is shallow: no deeper state of its hole was found, and a hydrogen-like model with a calculated band mass of 0.47 free-electron masses binds it by roughly 0.019 eV. No positive state was found to be stable in the gap.", "Counting from the valence-band top, the study from r²SCAN+rVV10's energies, in the same gap, has (0/−1) shallow, about 0.019 eV from the valence-band top by a hydrogen-like model.", "At a charge of −1, it has 4 Sb at 2.86 Å, 4 Ba at 3.34 Å and 2 Zn at 3.43 Å, where Zn had 4 Sb at 2.77 Å, 4 Ba at 3.37 Å and 2 Zn at 3.48 Å.", "In HSE06 some of the charge is in a band at a charge of 0, so that state is left out.", "These further numbers aren't settled. A state at a charge of 0 isn't counted, since some of the charge is in a band. If it is counted, then by HSE06's own states, at 0 and −1, (0/−1) lies 0.05 eV above the valence-band top. The energy of so spread a hole depends on the cell. At its one k-point, the perfect crystal's highest filled level lies 0.14 eV below the valence-band top, and the hole gains up to 0.07 eV by exchange with itself."]}, "run_times": {"this_property": ["Our DFT code, r²SCAN single point, 2 runs (10 atoms): 12 s (32 k-points) and 15 s (128 k-points) on 4 vCPUs (AMD EPYC).", "Our DFT code, r²SCAN single point with band energies (10 atoms, 72 k-points, bands at 80 k-points): 10 s on 16 vCPUs (AMD EPYC).", "Our DFT code, r²SCAN single point with band energies, 2 runs (10 atoms): 9 s (48 k-points, bands at 4 k-points) and 18 s (72 k-points, bands at 22 k-points) on 4 vCPUs.", "Our DFT code, HSE06 single point with band energies (10 atoms, 48 k-points, bands at 2 k-points): 3.6 min on 16 vCPUs (AMD EPYC).", "Our DFT code, r²SCAN DFPT Γ-point phonons, permittivity and Born charges with their ground state (10 atoms, 128 k-points, further k-points of its own for the field's response): 8.3 min on 4 vCPUs (Intel Xeon 6975P-C).", "pydefect, finite-size charge corrections, 7 runs: 2 to 3 s each on 4 vCPUs, summing to 20 s.", "Its runs, timed or not, include those on the perfect crystal, and the semilocal search for the defect's structures."]}}